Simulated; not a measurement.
{"formula": "CsPd2Cl8", "space_group": "P2/m", "property": "plasma frequency and Fermi velocity", "method": {"name": "r²SCAN+rVV10", "program": "The DFT code and BoltzTraP2 26.3.1", "known_error": "In our tests on 28 metals, its plasma frequencies missed the measured ones by 13% in the median and were mostly too high, most of all in the magnets Fe and FeSn, at 1.7 and 2.6 times the measured."}, "notes": ["BoltzTraP2 interpolated the bands from 507 irreducible k-points. The sums over the Fermi surface are at 300 K, without spin–orbit coupling. The plasma frequency is Drude's, unscreened. All electrons are taken to have one mean free path λ, which isn't calculated. Correlations that make electrons heavier are left out."], "caution": "Some of these results are doubtful; see the notes after them.", "structure": {"cell": {"a": 6.4, "b": 4.862, "c": 10, "beta": 94.43}, "sites": [["Cs", "1a", 0, 0, 0], ["Pd", "2n", 0.4519, 0.5, 0.6673], ["Cl", "2m", 0.4725, 0, 0.6916], ["Cl", "2n", 0.1481, 0.5, 0.7745], ["Cl", "2n", 0.2524, 0.5, 0.4602], ["Cl", "2n", 0.3461, 0.5, 0.1322]], "relaxed_in": "r²SCAN+rVV10", "starting_structure": "a calculated one from the Alexandria database"}, "values": {"plasma_frequency_eV": 2.6, "rms_fermi_velocity_1e5_m_per_s": 8.5, "resistivity_times_mean_free_path_1e-16_ohm_m2": 61.7, "lowest_plasma_frequency_eV": 0.11, "highest_plasma_frequency_eV": 4.5, "resistivity_times_mean_free_path_along_best_axis_1e-16_ohm_m2": 20.6, "resistivity_times_mean_free_path_along_worst_axis_1e-16_ohm_m2": null}, "ground_state": {"method": "r²SCAN+rVV10", "program": "dft", "energy_above_hull_meV_per_atom": 77, "magnetic_order": "none"}, "notes_on_the_results": {"notes": ["The plasma frequency is 4.50 eV along b, 0.15 at 15° from the normal to the bc plane and 0.11 at 15° from c, with a root mean square of 2.60. On their own k-mesh, these sums have 0.10 states per eV and atom at the Fermi level.", "The resistivity times λ is 20.6 × 10⁻¹⁶ Ω m² along b, 18000 at 14° from the normal to the bc plane and 32000 at 14° from c, with a harmonic mean of 61.7. A product of over 999 isn't given as a value, since it is only rough, and the k-mesh's noise can make it far too low.", "A plasma frequency under 0.2 eV may be mostly the k-mesh's noise.", "Its free electrons move almost only along one direction. Such a metal often opens a gap by a Peierls distortion, which needs a larger cell or less symmetry than the relaxation allows.", "The remaining notes are on the crystal's structure and ground state.", "In our runs, under 1% of the halogen-rich crystals that began from a measured structure were metals without moments. So the real crystal may distort, split its valences or take moments, and have a gap, though HSE06 seldom opened one in such a metal's own structure."]}, "run_times": {"this_property": ["r²SCAN+rVV10 single point with band energies, 5 runs (11 atoms, 150 k-points): from 8 s (bands at 198 k-points) to 18 s (bands at 320 k-points) on 16 vCPUs, summing to 70 s.", "BoltzTraP2, band interpolation and Boltzmann transport, 3 runs (11 atoms, 5 bands): from 4 s (76 irreducible k-points) to 4 s (507 irreducible k-points) on 4 vCPUs (AMD EPYC), summing to 12 s.", "Together these used 19 vCPU-minutes."]}}